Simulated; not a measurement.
{"fragment": "SiH3SiH2SiH2", "formula": "Si3H7", "face": "tetragonal MoSi₂(110)", "about": "Part of a network of reactions for the thermal atomic layer deposition of MoSi2 on itself. The slab was cut from the crystal at rev-vdW-DF2's lattice (a = 3.215, c = 7.867 Å), and is 6.8 Å thick, with its lowest 50% of atoms held and Mo and Si outermost. In rev-vdW-DF2 its surface energy is 8% above that of the lowest face that was tried, (112), at chemical potentials midway between those of the film's equilibria with its two neighbouring solids. In rev-vdW-DF2's tests of this slab with Cl, CO and an adatom, a finer k-mesh than the energies' moved an energy of adsorption by up to 0.005 eV (0.2%), a wider cell (where the site was the same) by 0.007 eV (0.3%), and more held layers by 0.04 eV (2.1%), where the percentages are of those energies' mean size. The film is taken to be this form of the crystal, though it may grow in another, or be amorphous.", "method": "Plane-wave PAW DFT. rev-vdW-DF2 made the structures and vibrations, from starts that learned potentials proposed, and r²SCAN+rVV10, optB88-vdW and RPBE are single points on those structures. optB88-vdW is close kin to rev-vdW-DF2, so their agreement shows little, and RPBE has no dispersion, so it binds large fragments too weakly. A star marks what is adsorbed. Each fragment is alone in its cell on a clean face, where a film that grows is crowded and rough. Energies are electronic, with no zero-point energy unless they say so. The slab is Mo28Si56, with its lowest 42 atoms held, in a cell of 1.25 nm² by 22.5 Å, with a dipole correction. Its k-mesh is 2×2 shifted for structures and 3×3 for energies, which are extrapolated from a Gaussian smearing of 0.2 eV. Each energy had a search for lower electronic states. rev-vdW-DF2's also tested for a magnet, and the other methods have spin only where it found one. Free molecules and solids were relaxed in rev-vdW-DF2 too, in cells and meshes of their own, and each method has one cutoff for them and the slab. Atoms count as bonded within 1.22 times the sum of their covalent radii plus 0.1 Å, and hollows of different stacking aren't told apart. Wavenumbers are with the slab held still, so by the reduced mass the stretch of a bond to one of its atoms is too low, by up to about half where that atom is much the lighter.", "search": "The learned potential PET-MAD relaxed 112 starts, which were made by docking it at random sites. It then tried 64 changes to the lowest. Another learned potential relaxed 144 more starts. DFT relaxed 5 of the proposed structures.", "known_errors": ["Against 9 binding energies of H, O and small molecules on Ru, Rh and Ir, derived from measurements, the mean absolute error was 0.33 eV (29% of the mean size) in rev-vdW-DF2, 0.49 (43%) in r²SCAN+rVV10, 0.33 (29%) in optB88-vdW and 0.29 (25%) in RPBE. In rev-vdW-DF2, all of them were too strong. RPBE's error is mostly that of NH₃ and two alkanes, which it binds too weakly or not at all. In rev-vdW-DF2, 7 differences between them of over 0.2 eV (0.61 on average) were 25% off, and 100% had the right sign. So rev-vdW-DF2 missed our pass mark (0.2 eV and 25%, with differences under 50% off and 85% right in sign). Trends between faces are barely tested. No measured case had a halogen, a precursor or a large ligand, or was on Mo or a compound.", "A random 75 early fragments were searched again, about three times as hard and from another seed. In rev-vdW-DF2 that found a state over 0.1 eV lower (3% of a mean formation energy) in 6 of them, by at most 0.8 eV. The larger ones among them had had about 50 to 65 starts on PET-MAD, where later ones have 112."], "first_starts_that_became_something_else_on_PET-MAD": {"SiH3SiHSiH2* + H*": 7, "SiH2SiH2SiH2* + H*": 7, "SiH3SiH2Si* + 2 H*": 3, "cyclo[SiH2SiH2SiH2]* + H*": 1, "others": 3}, "formation_energy_eV": {"reaction": "3 SiH4(g) → SiH3SiH2SiH2* + 2.5 H2(g)", "rev-vdW-DF2": -2.99, "r²SCAN+rVV10": -3.16, "optB88-vdW": -2.5, "RPBE": -1.58, "range": "1.58 eV, 62% of their mean size (0.66 eV without RPBE)", "signs": "agree"}, "in_rev-vdW-DF2": {"bonded": "Si to 1 Mo and 2 Si (×2); H to 1 Mo (×3); Si to 1 Mo and 1 Si", "bonds_to_the_slab_Å": {"Si1–Si(s)": [2.41, 2.67], "Si1–Mo(s)": [2.51], "H3–Mo(s)": [1.85], "Si4–Mo(s)": [2.52], "Si4–Si(s)": [2.59, 2.76], "H6–Mo(s)": [1.77], "Si7–Si(s)": [2.49], "Si7–Mo(s)": [2.54], "H9–Mo(s)": [1.82]}, "own_bonds_Å": {"Si1–H2": 1.5, "Si1–H3": 1.72, "Si1–Si4": 2.43, "Si4–H5": 1.51, "Si4–Si7": 2.68, "Si7–H8": 1.5, "Si7–H9": 1.76, "Si7–H10": 1.5}, "bader_charge_e": -0.65, "bader_charges_e": {"Si1": 0.88, "Si4": 0.77, "Si7": 1.51}, "work_function_eV": {"clean": 4.45, "with_it": 4.47}, "d_band_centre_of_the_bonded_atoms_when_clean_eV": -0.11, "largest_move_of_a_slab_atom_Å": 0.19, "wavenumbers_cm-1": "106 118 150 174 239 256 287 313 325 337 388 435 440 479 500 525 614 621 675 736 866 917 1004 1463 1534 1701 2033 2069 2094 2111", "poses_and_their_eV_above_it_on_the_structures_mesh": [["Si to 1 Mo and 2 Si (×2); H to 1 Mo (×3); Si to 1 Mo and 1 Si", 0.0], ["Si to 1 Mo and 2 Si (×2); H to 1 Mo (×3); Si to 1 Mo and 1 Si", 0.03], ["Si to 1 Mo and 1 Si (×2); H to 1 Mo (×3); Si to 1 Mo", 0.17], ["Si to 2 Mo and 2 Si; H to 1 Mo (×3); Si to 1 Mo and 2 Si; Si to 1 Mo and 1 Si", 0.22], ["Si to 2 Mo and 2 Si; H to 1 Mo (×3); Si to 1 Mo and 2 Si; Si to 1 Mo and 1 Si", 0.25]], "structure_Å": "Si1 0.00 0.00 1.90; H2 0.87 0.24 3.10; H3 0.16 -1.70 1.74; Si4 -2.37 0.52 2.09; H5 -2.76 0.91 3.49; H6 -3.64 1.88 1.65; Si7 -3.37 -1.96 2.14; H8 -2.35 -2.68 2.97; H9 -4.38 -3.34 1.73; H10 -4.34 -1.25 3.05; Si(s) 1.84 0.51 0.03; Si(s) -0.76 1.13 -0.08; Mo(s) 0.11 -1.52 -0.09; Si(s) -2.43 -1.04 0.02; Mo(s) -3.32 1.47 -0.05; Mo(s) -4.16 -2.98 -0.04"}, "run_times": ["a search for a fragment's poses with the learned potential PET-MAD (94 atoms): 602 s on 16 vCPUs (Intel Xeon).", "relaxations with a learned potential, and not DFT (94 atoms): 22 s on one shared H100.", "rev-vdW-DF2 relaxation of a slab, 6 runs (84 to 94 atoms): 23 to 287 s each on 16 vCPUs (AMD EPYC, Intel Xeon).", "rev-vdW-DF2 single point on a slab, with a search for lower electronic states, 3 runs (84 to 94 atoms): 35 to 324 s each on 16 vCPUs (AMD EPYC, Intel Xeon).", "r²SCAN+rVV10 single point on a slab, with a search for lower electronic states, 2 runs (84 to 94 atoms): 104 to 251 s each on 16 vCPUs (AMD EPYC, Intel Xeon).", "optB88-vdW single point on a slab, with a search for lower electronic states, 2 runs (84 to 94 atoms): 63 to 88 s each on 16 vCPUs (Intel Xeon).", "RPBE single point on a slab, with a search for lower electronic states, 2 runs (84 to 94 atoms): 32 to 101 s each on 16 vCPUs (AMD EPYC, Intel Xeon).", "rev-vdW-DF2 force constants of an adsorbate by finite differences in the DFT code, 2 runs (94 atoms): 267 to 414 s each on 16 vCPUs (AMD EPYC)."]}